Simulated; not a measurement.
{"formula": "C2H6O6Zn", "space_group": "P2_1/c", "property": "spin–orbit splittings at the band edges", "method": {"name": "r²SCAN with spin–orbit coupling", "program": "dft", "known_error": "In our tests on 11 semiconductors with no atom heavier than tellurium, r²SCAN's split-off energies were typically 5% under the measured ones (in Carrier and Wei, arXiv:cond-mat/0403409), while its gaps are usually too narrow, and its spin splittings have had only one test against measurement (Sakano et al., arXiv:1205.3005)."}, "notes": ["The bands, and so the gap, were made self-consistent with spin–orbit coupling, with no atom moved.", "The crystal has an inversion, which with time reversal keeps every level twofold, so no band's spins are split.", "Coordinates of k are in the reciprocal axes of the conventional cell.", "The remaining notes are on the crystal's structure and ground state.", "The gap in r²SCAN+rVV10 is typically 20 to 30% too narrow, by our tests."], "values": {"r²SCAN_gap_without_the_coupling_eV": 4.98, "r²SCAN_gap_with_the_coupling_eV": 4.98, "valence_top_at": "Γ", "conduction_bottom_at": "zone-boundary point k = (0, 0.5, 0)", "valence_spin_splitting_meV": 0, "valence_spin_splitting_coefficient_α_eV_Å": 0, "conduction_spin_splitting_meV": 0, "conduction_spin_splitting_coefficient_α_eV_Å": 0}, "structure": {"cell": {"a": 8.564, "b": 6.955, "c": 9.286, "beta": 98.19}, "sites": [["Zn", "2a", 0, 0, 0], ["Zn", "2d", 0.5, 0, 0.5], ["H", "4e", 0.0356, 0.1543, 0.2719], ["H", "4e", 0.2044, 0.1027, 0.2316], ["H", "4e", 0.172, 0.0408, 0.6197], ["H", "4e", 0.2589, 0.6181, 0.4469], ["H", "4e", 0.2884, 0.1026, 0.9809], ["H", "4e", 0.4061, 0.7394, 0.7426], ["C", "4e", 0.1717, 0.6026, 0.07], ["C", "4e", 0.4771, 0.2043, 0.2135], ["O", "4e", 0.0615, 0.7152, 0.0886], ["O", "4e", 0.0949, 0.1296, 0.1901], ["O", "4e", 0.2173, 0.0122, 0.9225], ["O", "4e", 0.2827, 0.645, -0.0011], ["O", "4e", 0.4088, 0.406, 0.7914], ["O", "4e", 0.4181, 0.2449, 0.5871]], "relaxed_in": "r²SCAN+rVV10", "starting_structure": "a measured one from the Crystallography Open Database"}, "ground_state": {"method": "r²SCAN+rVV10", "program": "dft", "energy_above_hull_meV_per_atom": 83, "magnetic_order": "none"}, "notes_on_the_results": {"notes": ["Without the coupling, neither edge is a threefold level that lies clear of the other bands, so no split-off energy is given."]}, "run_times": {"this_property": ["r²SCAN single point, 2 runs (60 atoms): 9 s (16 k-points) and 16 s (72 k-points) on 16 vCPUs (AMD EPYC).", "r²SCAN single point with band energies, 3 runs (60 atoms, 16 k-points): from 10 s (bands at 8 k-points) to 28 s (bands at 69 k-points) on 16 vCPUs (AMD EPYC), summing to 52 s.", "r²SCAN+SOC single point with band energies (60 atoms, 16 k-points, with a search for the band edges over many further k-points): 30 s on 16 vCPUs (AMD EPYC).", "Together these used 29 vCPU-minutes."]}}